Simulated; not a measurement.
{"material": "Ce(111) on WB(112) (α-MoB structure)", "family": "metal films on borides", "design": {"metal": "Ce(111)", "substrate": "WB(112)"}, "method": "The DFT code. r²SCAN+rVV10 with PAW at 450 eV, with spin where the film is Fe, Co, Ni or Cr. A film of four planes (six for Ga, Sb and Bi) is strained to share a cell with the ceramic's slab, usually of up to 140 atoms. PET-MAD picks the best of 16 placings, and DFT relaxes the ceramic's upper half and the film's two nearest planes, with the rest of the film rigid. Each material's crystal and surface energy were calculated once beforehand, and aren't among a design's timed runs.", "check_against_measurements": {"summary": "The work of adhesion was compared with published wetting, mostly read at second hand (Samsonov 1973, Passerone 2006 and 2007, and others). Nearly all is of liquid drops, whose works were divided by 0.78, the median ratio of the liquids' measured tensions to the calculated surface energies. On 18 pairs, changes were 1.21 J/m² off, against 1.36 for predicting none. All 18 were calculated to wet fully, though 13 were measured at over 90°, perhaps on oxidised faces. Each value is then twice the metal's surface energy, whatever the substrate. With one disputed pair, Cu on TiB₂, the method is no better than predicting no change. The height is unchecked. Those pairs are all on TiB₂, ZrB₂ and HfB₂, so the other borides are unchecked, as are films of Sb, Bi and compounds.", "properties": {"work of adhesion": {"bar": "missed, with an error in a change of 1.21 J/m² where at most 0.45 was allowed, and 55% of signs right where 80% were needed", "least_change_taken_as_resolved": "1.3 J/m²"}}}, "no_result": "A structure did not settle.", "run_times": ["search of a film's placings with PET-MAD (144 atoms): 169 s on 16 vCPUs (AMD EPYC).", "r²SCAN+rVV10 relaxation of a slab, 9 runs (48 to 144 atoms): 2,617 to 5,787 s each on 16 vCPUs (AMD EPYC, Intel Xeon).", "r²SCAN+rVV10 relaxation of a slab (96 atoms): 85 s on 16 vCPUs (Intel Xeon)."]}